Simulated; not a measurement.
{"formula": "In7Bi", "space_group": "I4/mmm", "property": "Bader charges", "method": {"name": "r²SCAN, with Bader's analysis of the density", "program": "our DFT code", "known_error": "In our tests on over 100 crystals, our DFT code's and VASP's mean charges of an element differed by 0.01 e in the median, and by about 0.3 e at most, in perchlorates, where our DFT code's match a calculation with all the electrons."}, "notes": ["Sites are numbered by element in the order of the structure's list, and are given only where an element's atoms differ by 0.05 e or more.", "A Bader charge is not an oxidation state: in a salt it's usually smaller, and in an alloy it also counts how the atoms share the space.", "Our own script averages the atoms' charges, and gives any maximum of the density on a bond between two like atoms of a non-metal or metalloid to those atoms.", "Electrons between the atoms, as in an electride, count as an atom's unless the density has a maximum there.", "The values leave out spin–orbit coupling."], "caution": "The crystal's structure or ground state is in some doubt; see the notes after the results.", "values": {"mean_charges_e": {"In": 0.04, "Bi": -0.25}, "charges_of_unlike_sites_e": {"In1": 0.12, "In2": 0.0, "In3": 0.03}, "mean_basin_volumes_Å3": {"In": 26.7, "Bi": 32.2}}, "structure": {"cell": {"a": 4.54, "c": 21.232}, "sites": [["In", "2a", 0, 0, 0], ["In", "4e", 0, 0, 0.2495], ["In", "8g", 0, 0.5, 0.1276], ["Bi", "2b", 0, 0, 0.5]], "relaxed_in": "r²SCAN", "starting_structure": "a calculated one from the Alexandria database"}, "ground_state": {"method": "r²SCAN", "program": "our DFT code", "energy_above_hull_meV_per_atom": 65, "magnetic_order": "none"}, "notes_on_the_results": {"notes": ["The remaining notes are on the crystal's structure and ground state.", "Started from a learned potential's guess instead, DFT relaxes the crystal into another form, with space group I4/mmm and 27.30 Å³ per atom, which is 9 meV per atom lower, and which the energy above the hull doesn't count."]}, "run_times": {"this_property": ["Our DFT code, r²SCAN single point with Bader charges (8 atoms, 512 k-points): 19 s on 4 vCPUs (AMD EPYC)."]}}